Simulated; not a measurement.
{"material": "amorphous SiO₂/largely crystalline HfO₂ with an oxide layer of 75% Al and 25% Gd", "family": "dipole layers between amorphous silica and largely crystalline hafnia", "design": {"dopant": "Al", "codopant": "Gd", "share": 25}, "added_cations_1e14_per_cm2": {"Al": 5.44, "Gd": 1.81}, "method": "Learned potentials made this structure. NEP89 quenched the two films, and PET-MAD relaxed them, and then, with every mass set to 25 u, melted the middle of the stack at 5000 K, held it at 3200 K for 4.5 ps, cooled it to 1400 K in 9 ps and then to 100 K, and relaxed it. r²SCAN in VASP at 420 eV (PAW, Γ point, dipole correction) then relaxed it for up to 12 steps, towards 0.12 eV/Å. Atoms tagged 0 stayed where the potentials put them, and those tagged 2 moved as one body. A threshold shift is the vacuum step of a blank, which is the same stack with a layer of HfO₂, less this stack's. The learned potential is poor for open 4f shells, so it melted Y in place of Gd, and only the DFT relaxation tells the two apart. There Gd is trivalent, with its 4f electrons held in the core, so their levels are left out of the gap. Our DFT code has no PAW file of Eu, Gd or Yb with 4f in the core, so VASP calculated these cells. The undoped ones are our DFT code's.", "check_against_measurements": "This method missed its check: for six elements, differences between mean shifts were 0.32 V off, where 0.25 was allowed and predicting no change gives 0.44. That supports a large change's direction, and not its size. The other quantities are unchecked. Measured with Al alone, in other stacks: +40 mV for each 10¹⁴/cm² (Suarez-Segovia et al., IEEE Electron Device Letters), and +0.12 V for 0.56 nm of its oxide (Zheng et al., IEEE Transactions on Electron Devices, 2022). Measured with Gd alone, in other stacks: about −0.35 V from a cap of unknown dose, though +0.11 V without the gate's silicon overlayer (Caraveo-Frescas et al., Applied Physics Letters, 2012).", "limits": "There is no silicon channel, gate metal or fixed charge, and the layer was put at the interface by hand. The potentials have no explicit long-range electrostatics. PET-MAD's energies favour large dipoles more than r²SCAN's do, so it probably exaggerates differences between layers. The slab's free faces can set its gap. The melt's height is fixed by an assumed volume for each oxide, which the added thickness mostly repeats.", "note": "This is one small glass. Its step scatters from glass to glass by 0.6 to 1.2 V, depending on the layer, so only the mean of many is a prediction. A state's shares are of its weight inside VASP's PAW spheres, and another division would give other shares.", "zero_of_the_shifts": "The blank only adds HfO₂ to HfO₂, which should shift nothing, yet its vacuum step lies 0.26 ± 0.05 V from that of the stack with no layer, for an unknown cause. So the zero of these shifts is unsure by about that much, and those from the blank were mostly more negative than the measured ones. This layer's mean shift is negative from the blank and positive from the stack with no layer, so the calculation doesn't show which way it moves a threshold.", "threshold_shift_of_all_cells_V": {"mean": -0.094, "standard_error": 0.076, "cells": 127, "mean_from_the_stack_with_no_layer": 0.171}, "r2SCAN": {"vacuum_step_hafnia_less_silica_eV": -1.057, "slab_gap_eV": 4.471, "highest_filled_state_shares": {"O": 0.92, "Si": 0.0, "Hf": 0.08, "Gd": 0.0, "Al": 0.0}, "lowest_empty_state_shares": {"O": 0.15, "Si": 0.0, "Hf": 0.83, "Gd": 0.01, "Al": 0.0}, "threshold_shift_V": -0.87, "largest_force_left_eV_per_angstrom": 0.1, "dopants": {"Al": {"effective_coordination_number": 3.75, "oxygen_bond_angstrom": 1.769, "share_of_its_oxygens_on_Si": 0.53, "share_of_its_oxygens_on_Hf": 0.32}, "Gd": {"effective_coordination_number": 3.88, "oxygen_bond_angstrom": 2.209, "share_of_its_oxygens_on_Si": 0.56, "share_of_its_oxygens_on_Hf": 0.44}}, "Si_O_Si_bridges": 41, "oxygens_on_one_Si": 14, "O_O_bonds": 0}, "structure_from_the_learned_potentials": {"cell_angstrom": [10.5, 10.5, 29.0], "elements": "O O O O Si O O Si Si Si O O Si O O O O Si Si O O O O O Si Si O Si O O O O O Si Si Si O Si Si Si Si O O O O O O Si O O O O O O O O O O Si Si Si O O Si O O Si O O O Si O O O O O Hf O O Hf O O O O Hf O O O O O O O Hf O Hf O Hf O O Hf O O Hf Hf Hf Hf O Hf Hf O O Hf O O Hf O O O O O O Hf Hf O Hf O O O O O Hf Hf Hf O O Hf O Hf O O Hf O O O O O O Gd Al O O O O Gd O Al Al O O O Al O Al Al", "tags": "10110100000110001001000101100101011111111000110110010101111011101001000121111222212212211111221112221112111221121212212121112112121222221221122211111111111111111111", "positions_angstrom": [[0.144, 5.522, 10.602], [8.428, 9.501, 7.547], [1.132, 2.806, 9.74], [10.05, 7.022, 12.78], [6.46, 1.243, 6.071], [7.294, 8.772, 12.217], [7.334, 5.438, 5.788], [0.918, 10.482, 6.585], [5.293, 10.36, 8.315], [8.407, 6.592, 6.246], [3.147, 2.494, 6.154], [5.752, 7.842, 14.095], [6.971, 7.612, 11.138], [2.041, 4.934, 6.124], [6.105, 4.55, 8.037], [6.341, 0.931, 7.663], [5.354, 0.144, 9.924], [0.314, 2.493, 8.398], [7.405, 8.448, 8.243], [1.391, 10.217, 10.504], [0.814, 1.424, 7.307], [8.409, 8.034, 5.416], [5.873, 8.886, 7.854], [2.662, 6.663, 10.489], [0.693, 5.272, 6.992], [5.762, 1.446, 13.842], [5.491, 2.422, 17.594], [3.574, 0.929, 6.199], [9.287, 2.164, 8.791], [5.33, 2.728, 9.797], [3.861, 0.274, 7.675], [4.186, 1.74, 14.272], [2.281, 0.068, 5.687], [0.478, 9.459, 9.384], [4.399, 8.086, 15.034], [9.518, 5.924, 11.79], [7.975, 6.293, 11.345], [1.186, 6.555, 9.792], [9.093, 1.193, 10.1], [6.918, 8.965, 13.76], [0.758, 0.214, 11.952], [7.872, 6.982, 7.738], [10.147, 10.115, 5.636], [5.003, 0.852, 5.401], [5.692, 1.694, 12.219], [0.366, 7.942, 9.894], [0.218, 3.897, 7.656], [5.968, 1.5, 10.633], [2.01, 0.602, 12.846], [9.927, 5.966, 6.221], [1.153, 6.205, 8.219], [6.359, 10.438, 14.063], [7.592, 0.254, 5.41], [3.956, 5.642, 12.649], [3.555, 4.084, 8.164], [7.592, 1.369, 10.583], [6.658, 2.402, 14.769], [8.731, 5.204, 14.864], [10.002, 4.468, 14.227], [6.264, 4.364, 6.406], [4.125, 6.255, 11.2], [9.555, 10.214, 9.667], [5.359, 7.365, 11.16], [4.898, 4.13, 9.078], [10.178, 1.562, 11.412], [6.743, 2.852, 5.956], [3.355, 4.049, 6.539], [9.71, 4.4, 12.513], [0.94, 9.397, 7.789], [4.732, 4.597, 5.85], [8.635, 9.6, 5.938], [7.469, 8.368, 9.819], [4.545, 9.595, 21.784], [5.608, 9.761, 18.032], [0.451, 9.522, 17.798], [3.278, 6.248, 17.882], [1.884, 6.14, 16.033], [7.314, 0.849, 23.544], [2.016, 9.593, 21.578], [0.774, 2.595, 23.166], [7.314, 7.851, 23.555], [0.474, 8.376, 15.21], [7.314, 4.344, 23.55], [4.871, 4.349, 23.592], [4.363, 0.858, 18.405], [4.871, 7.843, 23.595], [4.55, 2.597, 21.779], [8.45, 7.799, 19.974], [8.339, 0.938, 19.881], [8.29, 4.307, 19.967], [3.2, 4.392, 19.768], [4.774, 5.173, 10.224], [6.019, 2.596, 23.172], [9.793, 9.595, 21.787], [4.219, 4.213, 17.807], [3.182, 7.052, 14.892], [7.007, 2.704, 19.437], [4.872, 0.848, 23.595], [7.265, 6.104, 21.595], [6.018, 9.595, 23.176], [0.655, 6.538, 17.593], [0.609, 7.857, 19.766], [9.54, 0.897, 18.172], [0.769, 6.096, 23.168], [1.589, 2.719, 19.394], [1.735, 9.632, 19.506], [0.671, 4.453, 19.498], [3.431, 7.846, 22.064], [6.014, 6.096, 23.176], [3.116, 0.776, 19.98], [0.925, 5.24, 14.544], [8.678, 7.847, 22.077], [3.109, 9.664, 17.97], [7.264, 9.597, 21.591], [7.241, 6.003, 19.489], [4.548, 6.098, 21.776], [10.126, 4.349, 23.597], [6.034, 4.629, 16.43], [2.067, 7.849, 23.542], [5.874, 4.513, 19.145], [9.794, 6.099, 21.783], [1.787, 6.075, 19.447], [7.017, 9.64, 19.484], [0.553, 0.864, 19.621], [3.434, 4.347, 22.06], [5.841, 1.004, 19.784], [8.007, 2.401, 17.639], [2.021, 2.598, 21.578], [5.953, 7.677, 19.457], [2.068, 4.343, 23.535], [4.397, 8.061, 18.272], [3.436, 0.846, 22.061], [8.682, 4.348, 22.075], [10.127, 0.847, 23.595], [9.797, 2.599, 21.783], [0.773, 9.593, 23.168], [3.01, 4.447, 16.09], [8.684, 0.847, 22.072], [2.067, 0.844, 23.532], [5.158, 7.634, 16.427], [9.689, 7.87, 18.317], [2.018, 6.102, 21.582], [10.125, 7.844, 23.599], [7.27, 2.602, 21.589], [1.708, 0.728, 15.57], [0.414, 2.378, 17.599], [10.246, 9.774, 12.754], [7.176, 6.377, 15.744], [0.604, 9.869, 16.057], [8.446, 9.558, 18.085], [3.085, 2.509, 18.03], [8.223, 8.424, 14.577], [3.156, 7.907, 19.934], [3.16, 4.075, 13.808], [8.147, 6.558, 17.721], [9.899, 8.411, 13.801], [0.377, 1.938, 15.892], [9.766, 0.557, 16.111], [3.807, 9.552, 14.827], [10.28, 2.964, 14.683], [6.744, 2.972, 16.408], [1.825, 3.438, 12.449], [0.581, 3.287, 11.339], [2.934, 0.469, 14.305]]}, "structure_after_r2SCAN": {"cell_angstrom": [10.5, 10.5, 29.0], "elements": "O O O O Si O O Si Si Si O O Si O O O O Si Si O O O O O Si Si O Si O O O O O Si Si Si O Si Si Si Si O O O O O O Si O O O O O O O O O O Si Si Si O O Si O O Si O O O Si O O O O O Hf O O Hf O O O O Hf O O O O O O O Hf O Hf O Hf O O Hf O O Hf Hf Hf Hf O Hf Hf O O Hf O O Hf O O O O O O Hf Hf O Hf O O O O O Hf Hf Hf O O Hf O Hf O O Hf O O O O O O Gd Al O O O O Gd O Al Al O O O Al O Al Al", "tags": "10110100000110001001000101100101011111111000110110010101111011101001000121111222212212211111221112221112111221121212212121112112121222221221122211111111111111111111", "positions_angstrom": [[0.028, 5.541, 10.553], [8.428, 9.501, 7.547], [1.103, 2.818, 9.763], [9.796, 7.086, 12.658], [6.46, 1.243, 6.071], [7.085, 8.763, 12.197], [7.334, 5.438, 5.788], [0.918, 10.482, 6.585], [5.293, 10.36, 8.315], [8.407, 6.592, 6.246], [3.147, 2.494, 6.154], [5.459, 7.896, 14.056], [6.85, 7.638, 11.063], [2.041, 4.934, 6.124], [6.105, 4.55, 8.037], [6.341, 0.931, 7.663], [5.315, 0.124, 9.92], [0.314, 2.493, 8.398], [7.405, 8.448, 8.243], [1.315, 10.222, 10.512], [0.814, 1.424, 7.307], [8.409, 8.034, 5.416], [5.873, 8.886, 7.854], [2.577, 6.65, 10.488], [0.693, 5.272, 6.992], [5.526, 1.456, 13.791], [4.973, 2.586, 17.47], [3.574, 0.929, 6.199], [9.287, 2.164, 8.791], [5.31, 2.715, 9.757], [3.861, 0.274, 7.675], [3.959, 1.763, 14.24], [2.281, 0.068, 5.687], [0.429, 9.466, 9.372], [4.025, 8.105, 14.913], [9.34, 5.945, 11.677], [7.794, 6.28, 11.221], [1.111, 6.558, 9.784], [9.026, 1.205, 10.082], [6.668, 8.984, 13.725], [0.61, 0.26, 11.914], [7.872, 6.982, 7.738], [10.147, 10.115, 5.636], [5.003, 0.852, 5.401], [5.531, 1.691, 12.176], [0.301, 7.949, 9.865], [0.218, 3.897, 7.656], [5.903, 1.491, 10.616], [1.819, 0.769, 12.795], [9.927, 5.966, 6.221], [1.153, 6.205, 8.219], [6.109, 10.449, 14.036], [7.592, 0.254, 5.41], [3.982, 5.754, 12.641], [3.555, 4.084, 8.164], [7.526, 1.374, 10.574], [6.393, 2.444, 14.697], [8.164, 5.076, 14.662], [9.552, 4.478, 14.122], [6.264, 4.364, 6.406], [4.06, 6.281, 11.152], [9.507, 10.228, 9.655], [5.243, 7.423, 10.981], [4.898, 4.13, 9.078], [10.085, 1.602, 11.385], [6.743, 2.852, 5.956], [3.355, 4.049, 6.539], [9.477, 4.432, 12.396], [0.94, 9.397, 7.789], [4.732, 4.597, 5.85], [8.635, 9.6, 5.938], [7.474, 8.424, 9.817], [3.946, 9.804, 21.609], [5.064, 9.945, 17.891], [-0.059, 9.624, 17.674], [2.719, 6.451, 17.736], [1.366, 6.368, 15.888], [6.715, 1.058, 23.369], [1.417, 9.802, 21.403], [0.175, 2.804, 22.991], [6.715, 8.06, 23.38], [0.234, 8.428, 15.138], [6.715, 4.553, 23.375], [4.272, 4.558, 23.417], [3.823, 1.039, 18.276], [4.272, 8.052, 23.42], [3.95, 2.806, 21.604], [7.87, 8.006, 19.811], [7.778, 1.135, 19.707], [7.697, 4.502, 19.815], [2.646, 4.592, 19.606], [4.706, 5.136, 10.247], [5.42, 2.805, 22.998], [9.194, 9.804, 21.612], [3.654, 4.387, 17.664], [2.824, 7.052, 14.712], [6.462, 2.881, 19.286], [4.273, 1.057, 23.42], [6.666, 6.313, 21.42], [5.419, 9.804, 23.001], [0.118, 6.71, 17.469], [0.036, 8.023, 19.652], [9.004, 1.071, 17.991], [0.17, 6.305, 22.994], [1.04, 2.881, 19.234], [1.182, 9.8, 19.354], [0.134, 4.611, 19.348], [2.832, 8.055, 21.888], [5.414, 6.305, 23.001], [2.533, 0.97, 19.814], [0.282, 5.439, 14.59], [8.079, 8.056, 21.902], [2.568, 9.844, 17.819], [6.665, 9.806, 21.416], [6.67, 6.202, 19.336], [3.949, 6.307, 21.601], [9.527, 4.558, 23.422], [5.446, 4.696, 16.163], [1.468, 8.058, 23.367], [5.337, 4.732, 18.914], [9.195, 6.308, 21.608], [1.219, 6.253, 19.283], [6.479, 9.828, 19.313], [-0.02, 1.025, 19.446], [2.835, 4.556, 21.886], [5.28, 1.192, 19.644], [7.499, 2.56, 17.51], [1.422, 2.807, 21.403], [5.395, 7.868, 19.304], [1.468, 4.552, 23.36], [3.851, 8.245, 18.126], [2.837, 1.055, 21.886], [8.083, 4.557, 21.9], [9.528, 1.056, 23.42], [9.198, 2.808, 21.608], [0.174, 9.802, 22.993], [2.475, 4.616, 15.987], [8.085, 1.056, 21.898], [1.468, 1.053, 23.357], [4.698, 7.712, 16.357], [9.153, 8.033, 18.196], [1.419, 6.311, 21.407], [9.526, 8.053, 23.424], [6.67, 2.81, 21.414], [1.372, 0.814, 15.494], [-0.085, 2.521, 17.434], [10.101, 9.813, 12.716], [6.734, 6.39, 15.585], [0.244, 9.964, 15.966], [7.927, 9.743, 17.933], [2.562, 2.686, 17.897], [7.988, 8.448, 14.523], [2.586, 8.108, 19.77], [3.137, 4.202, 13.84], [7.637, 6.69, 17.594], [9.654, 8.442, 13.708], [0.018, 2.02, 15.751], [9.397, 0.643, 15.959], [3.458, 9.578, 14.705], [9.954, 2.986, 14.49], [6.243, 3.091, 16.287], [1.694, 3.695, 12.481], [0.508, 3.346, 11.339], [2.657, 0.552, 14.278]]}, "run_times": ["melt and quench of 2 cells with the learned potential PET-MAD, 64 runs (164 atoms): 2,095 to 5,584 s each on 4 vCPUs (AMD EPYC, Intel Xeon).", "r²SCAN relaxation in VASP, 128 runs (164 atoms): 663 to 18,390 s each on 16 vCPUs (AMD EPYC, Intel Xeon).", "HSE06 single point in VASP, 4 runs (164 atoms): 1,049 to 1,639 s each on 16 vCPUs (AMD EPYC, Intel Xeon)."]}